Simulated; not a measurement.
{"formula": "BN", "space_group": "F-43m", "property": "elastic stiffness", "method": {"name": "r²SCAN, from the stresses under strains of about 1% with the atoms relaxed, at 0 K", "program": "dft", "known_error": "In our tests of r²SCAN on semiconductors and insulators without moments, the bulk modulus was typically 6% from the measured one (167 crystals), and the shear modulus 4%, mostly too high (57)."}, "notes": ["The constants are the independent ones, in Voigt's notation.", "The first three moduli are a polycrystal's, as Hill's means of Reuss's and Voigt's bounds, and they give the sound speeds and the Debye temperature. The hydrostatic bulk modulus is a single crystal's, in the limit of zero pressure. The minimum conductivity is Cahill's estimate of what vibrations alone would carry in the same solid fully disordered, at high temperature, and isn't the crystal's.", "An elastically stable crystal can still have unstable vibrations.", "The remaining notes are on the crystal's structure and ground state.", "The measured crystal that matches it was made under high pressure, and may be only metastable at normal pressure.", "A real form can lie above another if it is made at high pressure or temperature. DFT can also misrank two forms, as r²SCAN puts rutile above anatase, and hcp Co above bcc.", "The gap in r²SCAN is typically 20 to 30% too narrow, by our tests."], "structure": {"cell": {"a": 3.61}, "sites": [["B", "4a", 0, 0, 0], ["N", "4c", 0.25, 0.25, 0.25]], "relaxed_in": "r²SCAN", "starting_structure": "a measured one from the Crystallography Open Database"}, "values": {"bulk_modulus_GPa": 392, "shear_modulus_GPa": 403, "young_modulus_GPa": 901, "poisson_ratio": 0.12, "elastically_stable": true, "elastic_constants_GPa": {"C11": 824, "C12": 176, "C44": 467}, "density_g_per_cm3": 3.5, "hydrostatic_bulk_modulus_GPa": 392, "bulk_modulus_bounds_GPa": [392, 392], "shear_modulus_bounds_GPa": [397, 410], "universal_anisotropy_index": 0.16, "bulk_over_shear_modulus": 0.97, "young_moduli_along_x_y_z_GPa": [762, 762, 762], "linear_compressibilities_along_x_y_z_per_TPa": [0.85, 0.85, 0.85], "longitudinal_sound_speed_km_per_s": 16.3, "transverse_sound_speed_km_per_s": 10.7, "mean_sound_speed_km_per_s": 11.7, "debye_temperature_K": 1938, "minimum_lattice_thermal_conductivity_W_per_m_K": 6.4}, "measured": ["The measured bulk modulus is 395 GPa, at 295 K, by x-ray diffraction under pressure, on single crystals (Datchi et al., arXiv:cond-mat/0702656, 2007).", "The measured isotropic shear modulus is 410 GPa, corrected for porosity, by resonance ultrasound spectroscopy, on a polycrystal (Nagakubo et al., Applied Physics Letters, 2013).", "The measured isotropic Young's modulus is 909 GPa, from the elastic constants, on a single crystal (quoted by Solozhenko et al., arXiv:1905.04304, 2019).", "The measured isotropic Poisson's ratio is 0.12, on a polycrystal (quoted by Solozhenko et al., arXiv:1905.04304, 2019).", "The measured hardness is 49 GPa, a Vickers hardness, under a high load (assessed by Zerr, Science and Technology of Advanced Materials, 2026).", "The measured Debye temperature is about 1860 K, from the cryogenic heat capacity (assessed by Pässler, Physica Status Solidi (b), 2009).", "The measured elastic constants are C₁₁ = 820 GPa, C₁₂ = 190 GPa and C₄₄ = 480 GPa (quoted by Råsander and Moram, arXiv:1505.02379, 2015).", "Crystals usually soften as they warm, so a modulus that is measured at room temperature tends to lie below the true one at 0 K.", "A hardness depends on the load, and on the sample's defects and grain size.", "Measured: C11 820 GPa.", "Measured: C11 820 GPa (cubic (c-BN)).", "Measured: C11 820 GPa (cubic, 298 K).", "Measured: C12 190 GPa (cubic, 298 K).", "Measured: C12 190 GPa.", "Measured: C44 480 GPa.", "Measured: C44 480 GPa (cubic).", "Measured: Debye temperature 1700 K (zincblende, derived from infrared spectrum, infrared spectroscopy).", "Measured: Debye temperature 1700 K (zincblende).", "Measured: Debye temperature 1860 K (calorimetric, T→0 limit from published cryogenic heat capacities).", "Measured: Poisson's ratio 0.12 (single crystal, dense-aggregate value from single-crystal elastic constants).", "Measured: Poisson's ratio 0.15 (cubic).", "Measured: Young's modulus 890 GPa (cubic, polycrystal, sintered single-phase compact).", "Measured: Young's modulus 833 GPa (zincblende).", "Measured: Young's modulus 850 GPa (cubic, polycrystal, bulk, 100 nm indent depth, nanoindentation).", "Measured: bulk modulus 369 GPa (cubic).", "Measured: bulk modulus 400 GPa (zinc blende, Brillouin scattering).", "Measured: density 3.5 g/cm³ (cubic, approximate).", "Measured: density 3.5 g/cm³ (cubic, 298 K).", "Measured: density 3.487 g/cm³ (c-BN, 298 K).", "Measured: longitudinal speed of sound 16000 m/s, or 16 km/s (zinc blende, orientational average, inelastic X-ray scattering).", "Measured: longitudinal speed of sound 16420 m/s, or 16.42 km/s (zinc blende, average calculated from measured elastic moduli).", "Measured: longitudinal speed of sound 16365 m/s (cubic, polycrystal, sintered single-phase compact).", "Measured: shear modulus 405 GPa (cubic, polycrystal, 298 K).", "Measured: shear modulus 409 GPa (cubic, isotropic average).", "Measured: transverse speed of sound 10780 m/s (zincblende, orientational average, from measured elastic moduli)."], "ground_state": {"method": "r²SCAN", "program": "dft", "energy_above_hull_meV_per_atom": 59, "magnetic_order": "none"}, "notes_on_the_results": {"notes": ["The remaining notes are on the crystal's structure and ground state.", "The crystal lies 59 meV per atom above another structure of this formula, a measured one (COD 9008997) in space group P6_3/mmc, whose strongest bonds, judged by their lengths, form layers."]}, "run_times": {"this_property": ["r²SCAN relaxation in a fixed cell for the elastic constants, 2 runs (2 atoms, 11×11×11 k-mesh, 3 steps): 3 to 10 s each on 4 vCPUs (Intel Xeon)."]}}